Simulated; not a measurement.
{"formula": "Na2CdZrS4", "space_group": "P2/m", "property": "band gap", "method": {"name": "HSE06, without phonons or spin–orbit coupling, but for the values that name the coupling", "program": "our DFT code", "known_error": "In our tests on 150 semiconductors to which it gave 1 to 4 eV, HSE06 missed the measured gap by 0.3 eV on average, and was up to about 1 eV too narrow in ionic ones."}, "notes": ["Coordinates of k are in the reciprocal axes of the conventional cell."], "structure": {"cell": {"a": 6.728, "b": 3.809, "c": 6.956, "beta": 109.37}, "sites": [["Na", "1a", 0, 0, 0], ["Na", "1e", 0.5, 0.5, 0], ["Cd", "1f", 0, 0.5, 0.5], ["Zr", "1g", 0.5, 0, 0.5], ["S", "2m", 0.2534, 0, 0.7166], ["S", "2n", 0.2773, 0.5, 0.2737]], "relaxed_in": "r²SCAN", "starting_structure": "a calculated one from the Alexandria database"}, "values": {"band_gap_eV": 1.65, "gap_type": "indirect", "valence_top_at": "zone-boundary point k = (0.5, 0, 0)", "conduction_bottom_at": "Γ", "least_direct_gap_eV": 1.74, "least_direct_gap_at": "zone-boundary point k = (0.5, 0, −0.5)", "band_gap_with_spin_orbit_eV": 1.65}, "ground_state": {"method": "r²SCAN", "program": "our DFT code", "energy_above_hull_meV_per_atom": 44, "band_gap_eV": 1.12, "magnetic_order": "none"}, "repeats": [{"of": "relaxation and ground state", "report": ["VASP relaxed Na₂CdZrS₄ again in r²SCAN, from our DFT code's structure but with its own starting spins, with VASP's own PAW files and energies of the elements. Our DFT code's values are in brackets.", "It has space group P2/m, with a = 6.723 Å (6.728 Å), b = 3.806 Å (3.809 Å), c = 6.943 Å (6.956 Å), β = 109.41° (109.37°), and no atom shifted by more than 0.004 Å within the cell.", "Formation energy: −1.454 eV per atom (−1.446).", "Volume: 20.94 Å³ per atom (21.02).", "Gap in HSE06: 1.64 eV (1.65).", "Gap in r²SCAN: 1.11 eV (1.12).", "For the gap, VASP ran HSE06 on a coarse k-mesh. Its gap is corrected by the change in our DFT code's from that mesh to the ground state's, which is −0.01 eV."], "run_times": {"this_calculation": ["The learned potential PET-OMat, finite-difference Hessian to precondition DFT's relaxation (8 atoms): 12 s on 4 vCPUs (Intel Xeon).", "Our DFT code, HSE06 single point with band energies (8 atoms, 16 k-points, bands at 3 k-points): 8 s on 16 vCPUs (Intel Xeon)."]}}, {"of": "a study of the band edges with spin–orbit coupling", "report": ["VASP calculated the crystal again in r²SCAN with spin–orbit coupling, self-consistently and with no atom moved. VASP's levels were taken at the k-points of our DFT code's edges. The bands without the coupling are our DFT code's.", "Band gap with the coupling: 1.12 eV, indirect, from the zone-boundary point k = (0.5, 0, 0) to Γ. Here k is in the reciprocal axes of the conventional cell.", "Without the coupling, neither edge is a threefold level that lies clear of the other bands, so no split-off energy is given.", "The crystal has an inversion, which with time reversal keeps every level twofold, so no band's spins are split."]}], "notes_on_the_results": {"notes": ["Spin–orbit coupling doesn't change the gap in r²SCAN on this structure, and so is taken not to change HSE06's."]}, "run_times": {"this_property": ["Our DFT code, HSE06 single point with band energies (8 atoms, 96 k-points, bands at 2 k-points): 7 s on 16 vCPUs (AMD EPYC).", "Our DFT code, r²SCAN+SOC single point with band energies (8 atoms, 54 k-points, with a search for the band edges over many further k-points): 4 s on 16 vCPUs (AMD EPYC).", "Together these used 2.9 vCPU-minutes.", "Of these, the runs added for a study of the band edges with spin–orbit coupling (methods run: r²SCAN+SOC) used 64 vCPU-seconds.", "A calculation may also rest on runs that weren't added for it."]}}